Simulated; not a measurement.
{"title": "On fluorinated rutile SnO₂(110), with 9.3 F per nm², one Sn atom takes 4 NH₂ in exchange for the surface's halide", "sort": "ligand exchange", "process": "A model of a step in thermal atomic layer etching. Materials and reagents are varied systematically, so this pair needn't be a known or workable etch.", "surface": "fluorinated rutile SnO₂(110), with 9.3 F per nm². The reacting atom is one of the top Sn atoms, chosen for its bonds to F. It starts with 5 O and 1 F as neighbours, of which 1 F is terminal.", "notation": "Each energy is that of its equation's right side less the left, so it's negative where energy is released. What isn't in square brackets is a gas.", "series": [{"series": "On fluorides and fluorinated surfaces, a metal atom takes 4 NH₂ in exchange for the surface's halide", "what_changes": "the surface", "here": "fluorinated rutile SnO₂(110), with 9.3 F per nm²"}, {"series": "On fluorinated rutile SnO₂(110), with 9.3 F per nm², one Sn atom takes 4 of an anionic ligand in exchange for the surface's halide", "what_changes": "the ligand", "here": "NH₂"}, {"series": "On fluorinated rutile SnO₂(110), with 9.3 F per nm², one Sn atom takes one NH₂ after another", "what_changes": "their number", "here": 4}, {"series": "On fluorides and fluorinated surfaces, a metal atom takes as many NH₂ as its valence", "what_changes": "the surface", "here": "fluorinated rutile SnO₂(110), with 9.3 F per nm²"}], "method": {"slab": "The slab was cut from the bulk crystal, with 4 trilayers, of which the lowest 2 are held. Some of the top layer's O were each exchanged for two F, at places that were sought with the learned potential PET-MAD and ranked in r²SCAN+rVV10. Its back has the same ending, which is held too. For this record DFT relaxed all but the 78 held atoms of the slab's 156 (Sn₄₈O₈₄F₂₄), in a periodic cell of 11.71 by 11.71 Å at 70° (1.29 nm²) that is 35 Å high.", "dft": "Plane-wave PAW DFT in our DFT code, with a cutoff of 570 eV (around which the plane waves fade out), the Γ point alone, Gaussian smearing of 0.02 eV and a dipole correction. Each gas is one molecule in a box, at the same cutoff. Structures were converged on r²SCAN+rVV10's own forces, to 0.03 eV/Å unless a doubt says otherwise, by our optimiser, in which a learned potential only chooses the next point. Each energy is then a single point with a search for lower electronic states, magnetic ones included. The values in HSE06-D3(BJ), rev-vdW-DF2, RPBE and ωB97M-V are such single points on r²SCAN+rVV10's structures, and not those methods' own minima or saddles. RPBE has no dispersion term, so can put a state that dispersion binds, as it does a large adsorbed molecule, far too high.", "search": "Each changed surface was searched with the potential PET-MAD-S 1.6, learned from r²SCAN without spin, with D3(BJ) added, in 672 to 768 relaxations from random starts, short hot dynamics, ligands placed anew and hops of anions. Only forms in which every ligand is whole and bonded to the reacting atom, and no other metal atom has moved by over 1.6 Å, were counted. Those counts include a deeper search, from new starts and with more moves of anions, for the surface with 3 NH₂ on its Sn atom and 3 F fewer, the surface with 4 NH₂ on its Sn atom and 4 F fewer and the surface without its Sn atom and 4 F. For the surface with 4 NH₂ on its Sn atom and 4 F fewer, DFT also relaxed a form that was found from another start. The vacancy was also searched without the limit on moves, which gained 0.1 eV at most. More starts were then made from these states' forms and their relatives' (with other ligands, or more or fewer, on this slab or a like one), and most were first relaxed and ranked with a second learned potential. Such a start led DFT to the given form of [the surface with 3 NH₂ on its Sn atom and 3 F fewer]. This record's counts and times leave out that ranking, and the starts that weren't kept. Molecules' shapes and spins were searched with the learned potential OrbMol-v2. DFT relaxed the lowest one or few of each, and its own lowest is given. A lower form may exist."}, "known_errors": ["This sort missed our check against the temperatures at which chlorosilanes and TiCl₄ begin to etch fluoride powders, which tests only an order. Over 17 cases, the energy of an atom's whole removal from one flat face in r²SCAN+rVV10 put 28 of 38 like pairs (74%) in the measured order, where the mark was 75% and chance gives 50%. Those cases rest on seven slabs, and no other ligand or sort of surface was tested.", "A search with twice the effort and another seed led DFT to a form of one of the changed surfaces over 0.1 eV lower in 11 of 46 repeated cases (by up to 1.33 eV). Those repeats were made without any deeper search. On halides, slabs with 1.5 to 2.1 times the atoms changed 12 cases' energies by 0.076 eV on average (2.1% of their mean size), and by at most 0.22. VASP, on the same structures and where it found the same total moments, changed 26 cases' energies by 0.035 eV on average (1.3% of their mean size), and by at most 0.18. A finer k-mesh changed 24 cases' energies by 0.007 eV on average (0.2% of their mean size), and by at most 0.08.", "With two or more ligands on the atom, one search alone can miss a far lower form. ", "Molecules and crystals passed our check of the changes between like cases, against measured or tabulated enthalpies, which include the vibrations that these energies lack. r²SCAN+rVV10's mean errors, with their shares of the enthalpies' mean size, were 0.17 eV (5%) for 19 sublimations of halides, 0.10 eV (9%) for 13 gaseous dimers and adducts, 0.31 eV (33%) for 9 gas reactions that each exchange two to four F for Cl (half of it from InF₃ alone) and 0.33 eV (35%) for 4 reactions that form gaseous acetylacetonates. In the first two groups its values mostly lie above the enthalpies. On r²SCAN+rVV10's structures the four shares were 4, 8, 50 and 52% in HSE06-D3(BJ); 11, 10, 39 and 46% in rev-vdW-DF2; 43, 42, 41 and 53% in RPBE; 4, 5, 35 and 24% in ωB97M-V.", "Energies are electronic ones, extrapolated to no smearing, with no zero-point, thermal or entropy terms and no spin–orbit coupling. They hold for this slab and coverage, and the slab's size wasn't varied for this case.", "These are differences between minima. No barrier was calculated, nor any decomposition of the ligands, and each gas is the one written molecule, though some would condense or form larger ones."], "doubts": ["Binding on this face changes with the number of layers. On the bare slab, split water is bound about 0.1 eV (6%) more weakly than with five or six.", "Some of these results are doubtful; see the notes after them."], "values": [{"quantity": "energy to take up the last ligand from its acid", "definition": "[the surface with 3 NH₂ on its Sn atom and 3 F fewer] + NH₃ → [the surface with 4 NH₂ on its Sn atom and 4 F fewer] + HF", "eV": {"r²SCAN+rVV10": 0.78, "HSE06-D3(BJ)": 0.64, "rev-vdW-DF2": 0.57, "RPBE": 0.66, "ωB97M-V": 0.72}, "agreement": "The 4 methods with dispersion agree on the sign, and span 0.21 eV, or 27% of r²SCAN+rVV10's value. RPBE, without dispersion, has the same sign as r²SCAN+rVV10."}, {"quantity": "energy for the atom to leave with its ligands", "definition": "[the surface with 4 NH₂ on its Sn atom and 4 F fewer] → [the surface without its Sn atom and 4 F] + Sn(NH₂)₄", "eV": {"r²SCAN+rVV10": 4.04, "HSE06-D3(BJ)": 4.12, "rev-vdW-DF2": 3.62, "RPBE": 2.19, "ωB97M-V": 4.1}, "agreement": "The 4 methods with dispersion agree on the sign, and span 0.50 eV, or 12% of r²SCAN+rVV10's value. RPBE, without dispersion, has the same sign as r²SCAN+rVV10."}, {"quantity": "energy for the atom to leave as its plain halide", "definition": "[the starting surface] → [the surface without its Sn atom and 4 F] + SnF₄", "eV": {"r²SCAN+rVV10": 5.96, "HSE06-D3(BJ)": 5.73, "rev-vdW-DF2": 4.69, "RPBE": 2.67, "ωB97M-V": 5.98}, "agreement": "The 4 methods with dispersion agree on the sign, and span 1.29 eV, or 22% of r²SCAN+rVV10's value. RPBE, without dispersion, has the same sign as r²SCAN+rVV10."}, {"quantity": "energy of the whole removal from this site", "definition": "[the starting surface] + 4 NH₃ → [the surface without its Sn atom and 4 F] + Sn(NH₂)₄ + 4 HF", "eV": {"r²SCAN+rVV10": 8.23, "HSE06-D3(BJ)": 7.64, "rev-vdW-DF2": 6.77, "RPBE": 4.96, "ωB97M-V": 8.02}, "agreement": "The 4 methods with dispersion agree on the sign, and span 1.46 eV, or 18% of r²SCAN+rVV10's value. RPBE, without dispersion, has the same sign as r²SCAN+rVV10."}], "notes": ["In the search for the surface with 3 NH₂ on its Sn atom and 3 F fewer, the learned potential met a form 3.05 eV below the given one, in which a ligand was no longer bonded to the reacting atom, and which DFT didn't calculate. That form was passed over, so the state may be metastable.", "With 3 NH₂, 2 of the surface's own O have changed site. That state's energy includes this, on which the methods can differ much.", "With 3 NH₂, the Sn atom has moved 4.8 Å from its site, and is already partly removed.", "In the search for the surface with 4 NH₂ on its Sn atom and 4 F fewer, the learned potential met a form 2.76 eV below the given one, in which a ligand broke up or bonded to another atom than a metal's, and which DFT didn't calculate (DFT met a form 0.16 eV lower in which a ligand was no longer bonded to the reacting atom). That form was passed over, so the state may be metastable.", "With 4 NH₂, 1 of the surface's own O has changed site. That state's energy includes this, on which the methods can differ much.", "With 4 NH₂, the Sn atom has moved 5.7 Å from its site, and is already partly removed."], "states": {"about": "All of these are r²SCAN+rVV10's, unless a key names another method. An atom's number is its place in the cell, and a bonded neighbour is any atom within about 1.3 times the sum of the covalent radii. A slab's gap and edges are those of the whole thin slab at its k-points, surface states and underside included, so they aren't the material's own. Where a molecule has no bound empty level, its LUMO is a state of its box. The dipole is the whole cell's, and is positive where its positive end is on top. Numbers differ from state to state. Positions are those of the reacting atom, its ligands and their bonded neighbours, or of the atoms around a vacancy, with the vacuum along +z.", "each": [{"state": "the starting surface", "formula": "Sn₄₈O₈₄F₂₄", "bonded_neighbours_Å": {"Sn139": "F151 1.90, O109 2.09, O123 2.09, O131 2.09, O127 2.09, O121 2.09"}, "bonds_that_tie_it_to_the_surface_Å": {"Sn139": [2.09, 2.09, 2.09, 2.09, 2.09]}, "bader_charges_e": {"Sn139": 2.65}, "gap_eV": {"r²SCAN+rVV10": 2.17, "HSE06-D3(BJ)": 3.29}, "band_edges_from_the_vacuum_eV": {"r²SCAN+rVV10": {"highest_filled": -9.93, "lowest_empty": -7.76}, "HSE06-D3(BJ)": {"highest_filled": -10.93, "lowest_empty": -7.64}}, "dipole_e_Å": -0.01, "positions_Å": "O109 7.16 0.92 16.07; O121 9.24 0.74 18.04; O123 6.62 -1.09 18.04; O127 5.08 1.10 18.04; O131 7.70 2.94 18.04; Sn139 7.16 0.92 18.15; F151 7.16 0.92 20.05"}, {"state": "the surface with 3 NH₂ on its Sn atom and 3 F fewer", "formula": "Sn₄₈N₃H₆O₈₄F₂₁", "other_starts_relaxed_by_dft_lie_higher_by_eV": [0.55, 0.65], "bonded_neighbours_Å": {"Sn139": "N157 1.99, N154 1.99, N160 2.11, O127 2.02"}, "bonds_that_tie_it_to_the_surface_Å": {"Sn139": [2.02]}, "ligands'_bonds_to_metal_atoms_Å": ["NH₂: N154–Sn139 1.99", "NH₂: N157–Sn139 1.99", "NH₂: N160–Sn139 2.11, N160–Sn140 2.19"], "rise_from_its_starting_place_Å": 2.85, "bader_charges_e": {"Sn139": 2.21, "N154": -1.24, "N157": -1.26, "N160": -1.32, "sum over the ligands": -1.27}, "gap_eV": {"r²SCAN+rVV10": 1.81, "HSE06-D3(BJ)": 2.87}, "dipole_e_Å": 1.74}, {"state": "the surface with 4 NH₂ on its Sn atom and 4 F fewer", "formula": "Sn₄₈N₄H₈O₈₄F₂₀", "other_starts_relaxed_by_dft_lie_higher_by_eV": [0.35, 0.72, 1.14], "bonded_neighbours_Å": {"Sn139": "N153 1.99, N156 2.01, N159 2.10, N162 2.10"}, "bonds_that_tie_it_to_the_surface_Å": {"Sn139": "none"}, "ligands'_bonds_to_metal_atoms_Å": ["NH₂: N153–Sn139 1.99", "NH₂: N156–Sn139 2.01", "NH₂: N159–Sn139 2.10, N159–Sn140 2.19", "NH₂: N162–Sn139 2.10, N162–Sn143 2.19"], "rise_from_its_starting_place_Å": 3.2, "bader_charges_e": {"Sn139": 2.17, "N153": -1.27, "N156": -1.26, "N159": -1.34, "N162": -1.31, "sum over the ligands": -1.78}, "gap_eV": {"r²SCAN+rVV10": 1.78, "HSE06-D3(BJ)": 2.84}, "band_edges_from_the_vacuum_eV": {"r²SCAN+rVV10": {"highest_filled": -6.58, "lowest_empty": -4.8}, "HSE06-D3(BJ)": {"highest_filled": -7.47, "lowest_empty": -4.63}}, "dipole_e_Å": 2.13, "positions_Å": "Sn139 3.41 -1.97 21.35; Sn140 4.64 -0.94 18.07; Sn143 1.92 -2.75 18.05; N153 4.88 -3.21 21.87; H154 5.48 -3.47 21.10; H155 4.56 -4.06 22.32; N156 2.50 -1.30 23.01; H157 3.15 -0.92 23.69; H158 1.78 -0.60 22.84; N159 4.32 -0.49 20.19; H160 3.74 0.37 20.14; H161 5.23 -0.25 20.57; N162 1.75 -2.61 20.23; H163 1.34 -3.49 20.55; H164 1.00 -1.92 20.35"}, {"state": "NH₃", "formula": "NH₃", "bonded_neighbours_Å": {"H1": "N2 1.01"}, "bader_charges_e": {"H1": 0.35, "N2": -1.05}}, {"state": "HF", "formula": "HF", "bonded_neighbours_Å": {"H1": "F2 0.92"}, "bader_charges_e": {"H1": 0.72, "F2": -0.72}}, {"state": "the surface without its Sn atom and 4 F", "formula": "Sn₄₇O₈₄F₂₀", "other_starts_relaxed_by_dft_lie_higher_by_eV": [0.21, 0.46], "bonded_neighbours_Å": {"O109": "Sn85 1.97, Sn90 1.98", "O121": "Sn135 1.94, Sn143 1.95", "O131": "Sn136 1.94, Sn143 1.95", "O123": "Sn139 1.95, Sn133 1.95", "O127": "Sn139 1.95, Sn134 1.95", "Sn139": "O123 1.95, O127 1.95, O110 2.01, O126 2.16, O129 2.16", "Sn143": "O131 1.95, O121 1.95, O111 2.01, O122 2.11, O132 2.11", "Sn133": "O123 1.95, O128 2.04, O117 2.05, O115 2.06, F144 2.09, F149 2.15"}, "gap_eV": {"r²SCAN+rVV10": 1.68, "HSE06-D3(BJ)": 2.74}, "dipole_e_Å": 1.01, "positions_Å": "O109 7.17 0.92 16.01; O121 9.44 0.78 18.42; O123 6.51 -1.29 18.44; O127 4.86 1.07 18.44; O131 7.81 3.11 18.42; Sn133 7.75 -2.73 18.02; Sn139 4.66 -0.83 18.03; Sn143 9.67 2.67 18.02"}, {"state": "Sn(NH₂)₄", "formula": "SnN₄H₈", "other_starts_relaxed_by_dft_lie_higher_by_eV": [0.09], "bonded_neighbours_Å": {"Sn1": "N5 2.03, N2 2.03, N11 2.03, N8 2.03"}, "bader_charges_e": {"Sn1": 2.15, "N2": -1.27, "N5": -1.27, "N8": -1.27, "N11": -1.27}, "homo_lumo_gap_eV": {"r²SCAN+rVV10": 4.73, "HSE06-D3(BJ)": 5.42}, "positions_Å": "Sn1 8.86 8.20 8.64; N2 6.88 8.03 9.04; H3 6.61 8.47 9.92; H4 6.29 8.42 8.32; N5 9.70 7.44 10.33; H6 9.34 6.52 10.57; H7 10.70 7.37 10.29; N8 9.89 9.94 8.42; H9 9.56 10.51 7.66; H10 9.89 10.51 9.26; N11 8.98 7.40 6.78; H12 9.93 7.35 6.43; H13 8.58 6.48 6.72"}, {"state": "SnF₄", "formula": "SnF₄", "bonded_neighbours_Å": {"Sn1": "F5 1.88, F4 1.88, F2 1.88, F3 1.88"}, "bader_charges_e": {"Sn1": 2.72, "F5": -0.68}}]}, "notes_on_the_results": {"doubts": ["In the surface with 4 NH₂ on its Sn atom and 4 F fewer no anion ties that atom to the surface, and SnN₄H₈ is held as a cation, with a Bader charge of +0.4. So that state is an ion pair, and not an adsorbed neutral molecule."]}, "run_times": ["r²SCAN+rVV10 relaxation in our DFT code, with the learned potential PET-MAD choosing the steps, 18 runs (151 to 164 atoms): 72 to 494 s each on 16 vCPUs (AMD EPYC, AMD EPYC 9755, Intel Xeon).", "r²SCAN+rVV10 single point in our DFT code, with a search for lower electronic states, 18 runs (151 to 164 atoms): 98 to 352 s each on 16 vCPUs (AMD EPYC, AMD EPYC 9755, Intel Xeon).", "search for low forms with the learned potential PET-MAD and D3(BJ), 12 runs (151 to 164 atoms): 1,553 to 7,953 s each on 16 vCPUs (AMD EPYC, Intel Xeon).", "search for low forms with the learned potential PET-MAD and D3(BJ) (156 atoms): 2,001 s on 32 vCPUs (Intel Xeon).", "rev-vdW-DF2 single point in our DFT code, with a search for lower electronic states, 5 runs (151 to 164 atoms): 67 to 226 s each on 16 vCPUs (AMD EPYC, AMD EPYC 9755, Intel Xeon).", "RPBE single point in our DFT code, with a search for lower electronic states, 5 runs (151 to 164 atoms): 55 to 204 s each on 16 vCPUs (AMD EPYC, AMD EPYC 9755, Intel Xeon).", "HSE06-D3(BJ) single point in our DFT code, with a search for lower electronic states (156 atoms): 15 s on one H200.", "ωB97M-V single point in our DFT code, with a search for lower electronic states (156 atoms): 35 s on one H200.", "HSE06-D3(BJ) single point in our DFT code, with a search for lower electronic states, 2 runs (162 to 164 atoms): 20 to 25 s each on one H100.", "ωB97M-V single point in our DFT code, with a search for lower electronic states, 2 runs (162 to 164 atoms): 39 to 43 s each on one H100.", "search for a molecule's low forms with the learned potential OrbMol-v2, 4 runs (2 to 13 atoms): 13 to 24 s each on 8 vCPUs (AMD EPYC, Intel Xeon).", "r²SCAN+rVV10 relaxation of a molecule in our DFT code, with the learned potential OrbMol-v2 choosing the steps, 5 runs (2 to 13 atoms): 12 to 48 s each on 16 vCPUs (AMD EPYC, Intel Xeon).", "r²SCAN+rVV10 single point of a molecule in our DFT code, with a search for lower electronic states, 5 runs (2 to 13 atoms): 32 to 81 s each on 8 vCPUs (AMD EPYC, AMD EPYC 9755, Intel Xeon).", "rev-vdW-DF2 single point of a molecule in our DFT code, with a search for lower electronic states, 4 runs (2 to 13 atoms): 18 to 50 s each on 8 vCPUs (AMD EPYC, Intel Xeon).", "RPBE single point of a molecule in our DFT code, with a search for lower electronic states, 4 runs (2 to 13 atoms): 9 to 29 s each on 8 vCPUs (AMD EPYC, AMD EPYC 9755, Intel Xeon).", "HSE06-D3(BJ) single point of a molecule in our DFT code, with a search for lower electronic states, 2 runs (2 to 4 atoms): 19 to 54 s each on 8 vCPUs (AMD EPYC, Intel Xeon).", "ωB97M-V single point of a molecule in our DFT code, with a search for lower electronic states, 2 runs (2 to 4 atoms): 66 to 191 s each on 8 vCPUs (AMD EPYC, Intel Xeon).", "HSE06-D3(BJ) single point in our DFT code, with a search for lower electronic states, 2 runs (151 atoms): 732 to 964 s each on 16 vCPUs (AMD EPYC, Intel Xeon).", "ωB97M-V single point in our DFT code, with a search for lower electronic states, 2 runs (151 atoms): 1,204 to 1,850 s each on 16 vCPUs (AMD EPYC, Intel Xeon).", "HSE06-D3(BJ) single point of a molecule in our DFT code, with a search for lower electronic states (13 atoms): 23 s on one H100.", "ωB97M-V single point of a molecule in our DFT code, with a search for lower electronic states (13 atoms): 17 s on one H100.", "HSE06-D3(BJ) single point of a molecule in our DFT code, with a search for lower electronic states (5 atoms): 10 s on one H200.", "ωB97M-V single point of a molecule in our DFT code, with a search for lower electronic states (5 atoms): 13 s on one H200."]}